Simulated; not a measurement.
{"step": "Ru(dmpd)* + O* → Ru* + CH3C(CH2)CHC(CH3)CH2O*", "abbreviations": {"dmpd": "2,4-dimethylpentadienyl, C7H11"}, "face": "Ru(10-11)", "about": "Part of a network of reactions for the thermal atomic layer deposition of Ru on itself. The slab was cut from the crystal at rev-vdW-DF2's lattice (a = 2.711, c = 4.276 Å), and is 6.5 Å thick, with its lowest 50% of atoms held. In rev-vdW-DF2 its surface energy is 10% above that of the lowest face that was tried, (0001). In rev-vdW-DF2's tests of this slab with Cl, CO and an adatom, a finer k-mesh than the energies' moved an energy of adsorption by up to 0.02 eV (1.0%), a wider cell (where the site was the same) by 0.008 eV (0.4%), and more held layers by 0.09 eV (4.8%), where the percentages are of those energies' mean size.", "method": "Plane-wave PAW DFT in our DFT code. rev-vdW-DF2 made the structures and vibrations, from starts that learned potentials proposed, and r²SCAN+rVV10, optB88-vdW and RPBE are single points on those structures. optB88-vdW is close kin to rev-vdW-DF2, so their agreement shows little, and RPBE has no dispersion, so it binds large fragments too weakly. A star marks what is adsorbed. Each fragment is alone in its cell on a clean face, where a film that grows is crowded and rough. Energies are electronic, with no zero-point energy unless they say so. The slab is Ru56, with its lowest 28 atoms held, in a cell of 0.93 nm² by 25 Å, with a dipole correction. Its k-mesh is 2×2 shifted for structures and 3×3 for energies, which are extrapolated from a Gaussian smearing of 0.2 eV. Each energy had a search for lower electronic states. rev-vdW-DF2's also tested for a magnet, and the other methods have spin only where it found one. Wavenumbers are with the slab held still, so by the reduced mass the stretch of a bond to one of its atoms is too low, by up to about half where that atom is much the lighter. Reactants and products are each at their lowest found, and apart, from runs that aren't among those timed here. Atoms count as bonded within 1.22 times the sum of their covalent radii plus 0.1 Å, and hollows of different stacking aren't told apart.", "search": "The learned potential PET-MAD began 64 scans, and refined the lowest. Another learned potential climbed from 32 copies of the lowest tops. DFT tried 2 of the lowest paths, and a lower one may exist. Moves between sites and conformers are taken to be faster than the step. One calculator jumped between all these structures, which is the likely cause of any warning on its trajectory's energy.", "known_errors": ["Against 15 barriers of small molecules on Ru, Rh, Ir and NiAl, derived from measurements (three are those of functionals that match molecular beams, one of them RPBE), the mean absolute error was 0.41 eV (46% of the mean size) in rev-vdW-DF2, 0.50 (55%) in r²SCAN+rVV10, 0.35 (39%) in optB88-vdW and 0.16 (18%) in RPBE. On average rev-vdW-DF2 put the 7 from the gas 0.56 eV (77%) too low, the 5 splittings on the surface 0.29 eV (31%) too low and the 3 recombinations 0.28 eV (22%) too high. In rev-vdW-DF2, 29 differences between them of over 0.2 eV (0.87 on average) were 58% off, and 86% had the right sign. So rev-vdW-DF2 missed our pass mark (0.2 eV and 25%, with differences under 50% off and 85% right in sign). RPBE met it. Trends between faces are barely tested. No measured case had a halogen, a precursor or a large ligand, or was on Mo or a silicide.", "In all 26 whole reactions that were checked against tabulated enthalpies (of metal halides, carbonyls and RuO₄), all four methods put the way from the gaseous precursor to the film too far uphill, by a mean 1.6 to 1.9 eV a molecule (47% to 57% of the mean size). Their spread doesn't show this error, and how it's shared among the steps is unknown.", "A random 162 steps were searched again on PET-MAD alone, about three times as hard and from another seed. In rev-vdW-DF2 its top was over 0.1 eV lower (about 14% of a typical barrier) in 24, and that much higher in 11. Only 10 of the lower ones were converged saddles that lead to the products, and those were at most 0.5 eV lower.", "As a test of the program alone, VASP made r²SCAN+rVV10 single points on the same structures for 1099 steps of smaller fragments without spin. Its barriers differed from our DFT code's by a mean 0.004 eV (0.6% of their mean size), and by at most 0.03."], "outcome": "The top is a saddle that was converged on DFT's forces, with a negative curvature along its mode. DFT relaxations from its two sides gave the structures before and after it. Those could stop at 0.05 eV/Å, so either may be a shelf and no true minimum. It's the highest point of a path of several stages, not all of which DFT followed.", "reaction_energy_eV": {"rev-vdW-DF2": 1.1, "r²SCAN+rVV10": 1.18, "optB88-vdW": 1.15, "RPBE": 1.17, "range": "0.08 eV, 7% of their mean size (0.08 eV without RPBE)", "signs": "agree"}, "in_rev-vdW-DF2": {"apart": {"Ru(dmpd)*": "Ru to 5 Ru; C to 2 Ru; H to 1 Ru; C to 1 Ru (×3)", "O*": "O to 3 Ru", "Ru*": "Ru to 4 Ru", "CH3C(CH2)CHC(CH3)CH2O*": "C to 3 Ru; C to 1 Ru (×2); C to 2 Ru; O to 2 Ru"}, "along_the_path": {"before": {"eV_against_the_top_on_the_structures_mesh": -1.62, "parting_Ru1–C5_Å": 2.16, "forming_C13–O20_Å": 2.77, "bonded": "Ru to 4 Ru; C to 1 Ru (×4); O to 4 Ru"}, "top": {"eV_against_the_top_on_the_structures_mesh": 0.0, "parting_Ru1–C5_Å": 2.17, "forming_C13–O20_Å": 2.06, "bonded": "Ru to 4 Ru; C to 1 Ru (×3); O to 2 Ru"}, "after": {"eV_against_the_top_on_the_structures_mesh": -0.87, "parting_Ru1–C5_Å": 2.16, "forming_C13–O20_Å": 1.43, "bonded": "Ru to 4 Ru; C to 1 Ru (×3); O to 2 Ru"}}, "at_the_top": {"bonds_to_the_slab_Å": {"Ru1–Ru(s)": [2.29, 2.38, 2.76, 3.13], "C2–Ru(s)": [2.13], "C10–Ru(s)": [2.21], "C12–Ru(s)": [2.5], "O20–Ru(s)": [1.95, 2.02]}, "own_bonds_Å": {"Ru1–C5": 2.17, "C2–C5": 1.49, "C5–C6": 1.54, "C5–C10": 1.51, "C10–C12": 1.45, "C12–C13": 1.41, "C12–C16": 1.52}, "bader_charge_e": -1.0, "bader_charges_e": {"Ru1": 0.1, "C2": -0.17, "C5": -0.12, "C6": -0.01, "C10": -0.13, "C12": -0.06, "C13": 0.06, "C16": 0.01, "O20": -0.81}, "work_function_eV": {"clean": 5.2, "with_it": 4.01}, "d_band_centre_of_the_bonded_atoms_when_clean_eV": -1.38, "largest_move_of_a_slab_atom_Å": 0.19, "wavenumbers_cm-1": "343i 58 65 79 105 123 126 149 158 166 197 204 222 271 294 319 374 416 445 467 490 522 554 637 722 754 817 838 916 927 944 953 969 992 1000 1020 1099 1174 1202 1312 1328 1343 1349 1387 1397 1412 1418 1430 1444 2768 2871 2891 2918 2931 2945 2971 2991 3003 3016 3114", "structure_Å": "Ru1 0.00 0.00 1.49; C2 2.85 0.46 2.14; H3 2.69 1.47 2.53; H4 3.91 0.15 2.30; C5 1.82 -0.54 2.54; C6 1.23 -0.30 3.94; H7 2.03 -0.43 4.70; H8 0.42 -1.00 4.22; H9 0.85 0.73 4.06; C10 2.34 -1.93 2.26; H11 3.41 -2.02 2.53; C12 1.61 -3.16 2.52; C13 0.22 -3.18 2.76; H14 -0.39 -2.29 2.62; H15 -0.18 -3.94 3.44; C16 2.38 -4.40 2.91; H17 3.46 -4.29 2.74; H18 2.23 -4.64 3.98; H19 2.03 -5.30 2.36; O20 -0.86 -4.19 1.33; Ru(s) 0.12 1.60 -0.27; Ru(s) 0.14 -1.36 -0.34; Ru(s) 2.37 0.13 0.09; Ru(s) -2.49 -1.23 0.06; Ru(s) 2.35 -2.67 0.18; Ru(s) 0.13 -4.00 -0.33; Ru(s) -2.48 -3.94 0.15"}}, "run_times": ["a search for a fragment's poses with the learned potential PET-MAD (75 atoms): 625 s on 16 vCPUs (Intel Xeon).", "a search for a step's saddles with the learned potential PET-MAD (76 atoms): 5,198 s on 16 vCPUs (Intel Xeon).", "rev-vdW-DF2 search for a saddle and its ends in our DFT code, with the learned potential PET-MAD choosing the steps (76 atoms): 15,541 s on 16 vCPUs (Intel Xeon).", "rev-vdW-DF2 relaxation of a slab in our DFT code (56 atoms): 27 s on 16 vCPUs (AMD EPYC).", "rev-vdW-DF2 single point on a slab in our DFT code, with a search for lower electronic states, 3 runs (56 to 76 atoms): 19 to 386 s each on 16 vCPUs (AMD EPYC).", "r²SCAN+rVV10 single point on a slab in our DFT code, with a search for lower electronic states, 2 runs (56 to 76 atoms): 107 to 202 s each on 16 vCPUs (AMD EPYC).", "optB88-vdW single point on a slab in our DFT code, with a search for lower electronic states, 2 runs (56 to 76 atoms): 65 to 68 s each on 16 vCPUs (Intel Xeon).", "RPBE single point on a slab in our DFT code, with a search for lower electronic states, 2 runs (56 to 76 atoms): 29 to 49 s each on 16 vCPUs (AMD EPYC).", "searches for saddles and their ends with a learned potential, and not DFT (76 atoms): 37 s on one shared H100.", "rev-vdW-DF2 force constants of an adsorbate by finite differences in our DFT code, 4 runs (76 atoms): 570 to 836 s each on 16 vCPUs (AMD EPYC, Intel Xeon)."]}